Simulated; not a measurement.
{"formula": "RbKAu4P2", "space_group": "I-4m2", "property": "relaxed structure and formation energy", "method": {"name": "r²SCAN+rVV10", "program": "dft"}, "notes": ["The values with spin–orbit coupling rest on a further run, with no atom moved. All the others leave it out.", "The hull is built from a list of measured and predicted phases of these elements, in the same method. Most of those were relaxed by a learned potential and then loosely by DFT, which in a few left the potential's cell as it was.", "In our tests the cohesive energies of 22 transition metals missed by 0.4 eV per atom on average, and a compound carries its elements' errors in proportion.", "A label such as P1 counts that element's sites, in the structure's order.", "The formation energy is relative to bcc Rb, bcc K, fcc Au and black P (measured enthalpies usually start from red P or else from white P, which lies higher).", "Our list of phases has no other structure of this formula, so none was compared.", "With spin–orbit coupling a gap in r²SCAN+rVV10 is usually too narrow, so it needn't be nearer the real one than the gap without."], "caution": "Some of these results are doubtful; see the notes after them.", "values": {"formation_energy_eV_per_atom": -0.353, "energy_above_hull_meV_per_atom": 58, "cohesive_energy_eV_per_atom": 3.37, "band_gap_eV": 0.68, "gap_is_direct": false, "least_direct_gap_eV": 0.7, "density_g_per_cm3": 6.7, "volume_Å3_per_atom": 30.19, "magnetic_order": "none", "formation_energy_with_spin_orbit_eV_per_atom": -0.352, "band_gap_with_spin_orbit_eV": 0.53, "least_direct_gap_with_spin_orbit_eV": 0.53, "dimensions_of_bonding": 3, "is_polar": false, "nearest_neighbours_Å": {"Au–P": 2.33, "K–Au": 3.69, "Rb–Au": 3.7}, "neighbours": {"Rb": "8 Au at 3.70 Å, 4 P at 4.05 Å and 4 K at 4.67 Å [4 more P at 4.67 Å]", "K": "8 Au at 3.69 Å and 4 Rb at 4.67 Å", "Au": "2 P at 2.33 and 2.34 Å (180° apart), 2 Au at 2.85 and 2.87 Å, 2 K at 3.69 Å and 2 Rb at 3.70 Å", "P1": "4 Au at 2.34 Å and 4 Rb at 4.05 Å", "P2": "4 Au at 2.33 Å"}, "lowest_mixture_of_other_formulas": [{"formula": "KAu2P", "space_group": "P4/nmm", "share_of_atoms": 0.5, "formation_energy_eV_per_atom": -0.41, "structure_is_from": "our own calculations"}, {"formula": "RbAu2P", "space_group": "Cmcm", "share_of_atoms": 0.5, "formation_energy_eV_per_atom": -0.413, "structure_is_by_analogy": true}], "energy_above_that_mixture_meV_per_atom": 58}, "structure": {"cell": {"a": 5.724, "c": 14.74}, "sites": [["Rb", "2a", 0, 0, 0], ["K", "2c", 0, 0.5, 0.25], ["Au", "8i", 0.2491, 0, 0.3744], ["P", "2b", 0, 0, 0.5], ["P", "2d", 0, 0.5, 0.75]], "relaxed_in": "r²SCAN+rVV10", "before_relaxation": {"source": "a calculated one from the Open Quantum Materials Database", "space_group": "I-4", "cell": {"a": 5.974, "c": 14.55}, "sites": [["Rb", "2a", 0, 0, 0], ["K", "2c", 0, 0.5, 0.25], ["Au", "8g", 0.0218, 0.2489, 0.6257], ["P", "2b", 0, 0, 0.5], ["P", "2d", 0, 0.5, 0.75]]}}, "notes_on_the_results": {"notes": ["DFT reaches this structure both by itself and after a learned potential has taken the relaxation's first steps. No distortion of lower symmetry was looked for, except any that an order of spins or orbitals brings, so the crystal may be unstable against one.", "With a gap as narrow as this crystal's, r²SCAN+rVV10 can put the wrong valley lowest, as it does in Ge.", "The crystal's relaxation began in space group I-4 with 8 atoms in the primitive cell, and ended within 0.03 Å of the higher symmetry of space group I-4m2.", "The relaxed crystal is itself among the listed phases, one from OQMD.", "No moments survive from a start with parallel spins.", "The band gap is indirect, from Γ to a point near k = (0.38, 0, 1). The least direct gap lies at Γ. Here k is in the reciprocal axes of the conventional cell.", "At its size, the gap in r²SCAN+rVV10 is typically 20 to 40% too narrow, by our tests, and can be under half the real one."], "on_the_method": {"known_error": "On compounds with a large volume per atom in our tests, it missed measured formation enthalpies by 0.06 eV per atom and volumes by 1.7% on average. Its competing phases and elements may have used any of our builds. Put on one zero, their energies agreed within 0.13 meV per atom in nine of ten, but about one magnetic run in fifty ended in another state."}}, "run_times": {"relaxation_and_ground_state": ["The learned potential PET-MAD, first guess at the structure, which DFT may not use (8 atoms): 17 s on 4 vCPUs (AMD EPYC).", "r²SCAN+rVV10 single point, 4 runs (8 atoms): from 10 s (75 k-points) to 25 s (256 k-points) on 4 vCPUs (Intel Xeon), summing to 70 s.", "r²SCAN+rVV10 relaxation, 2 runs (8 atoms): 18 s (32 k-points, 5 steps) and 30 s (75 k-points, 7 steps) on 4 vCPUs (Intel Xeon).", "r²SCAN+rVV10 relaxation (8 atoms, 200 k-points, 9 steps): 26 s on 16 vCPUs (Intel Xeon).", "r²SCAN+rVV10 single point with band energies (8 atoms, 128 k-points, bands at 85 k-points): 8 s on 16 vCPUs (AMD EPYC).", "r²SCAN+rVV10 single point with band energies, 4 runs (8 atoms, 128 k-points): from 17 s (bands at 9 k-points) to 29 s (bands at 32 k-points) on 4 vCPUs (Intel Xeon), summing to 88 s.", "r²SCAN+rVV10+SOC single point with band energies, 2 runs (8 atoms, 75 k-points): 14 s (bands at 8 k-points) and 15 s (with a search for the band edges over many further k-points) on 16 vCPUs (Intel Xeon).", "Together these used 32 vCPU-minutes."]}}